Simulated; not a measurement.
{"formula": "BaLaGa3O7", "space_group": "Cmm2", "property": "orbital make-up of the electronic states", "method": {"name": "r²SCAN, with Löwdin's projections of the states", "program": "our DFT code", "known_error": "In our tests on 61 crystals, our DFT code and VASP agreed within 0.05 eV on a centre and 1 point on a share nine times in ten, but another choice of orbitals often changes a share by 10 to 60% of itself, and typically moves a centre by 0.1 eV, or by 0.3 for an early metal's d and 0.7 for a metal's p."}, "notes": ["Our DFT code projects the states on free atoms' orbitals, made orthogonal by Löwdin's method, and our own script averages over energy, so counts and shares are approximate.", "A shell's centre is the mean energy of the middle 80% of its filled states, over all its element's atoms, and its marks are the means around their 10% and 90% points. Its count includes its share of the bonds, so a formally empty shell has one too.", "What a shell has below the lowest energy that is counted, as in the 2s bands of N, O and F, is left out, so its count can be short.", "Energies are from the valence-band top, and states are counted down to −12 eV, or −17 for Ba 5p and Ga 4s. A shell may have gaps between its marks, so its centre is a mean and needn't be a level. Weight in a distant band can pull a mark far out, and the centre too.", "The shares of the highest filled and the lowest empty state are means over any states that are degenerate with them. Those within 0.3 eV can differ, since a flatter band nearby can outweigh that state.", "The empty d shell of Ba is projected on for the shares, and not for the counts.", "The d shells of Ba and La are wide enough to take in part of the neighbours' states, so their weight in the filled states can be too high.", "The f shell of La is empty in the free atom, so its count is mixed in from other states, and its weight in the filled states depends much on the projection.", "These states are calculated without spin–orbit coupling, which would split Ba 5p.", "The remaining notes are on the crystal's structure and ground state.", "The gap in r²SCAN is typically 20 to 30% too narrow, by our tests."], "caution": "Some of these results are doubtful; see the notes after them.", "structure": {"cell": {"a": 11.473, "b": 11.628, "c": 5.42}, "sites": [["Ba", "4e", 0, 0.1625, 0], ["La", "4d", 0.3384, 0, 0.0168], ["Ga", "4c", 0.25, 0.25, 0.498], ["Ga", "4d", 0.1488, 0, 0.4743], ["Ga", "4e", 0, 0.3609, 0.5368], ["O", "2a", 0, 0, 0.3565], ["O", "2b", 0, 0.5, 0.7061], ["O", "4d", 0.1596, 0, 0.8051], ["O", "4e", 0, 0.3748, 0.2037], ["O", "8f", 0.1274, 0.2955, 0.6927], ["O", "8f", 0.2166, 0.123, 0.3021]], "relaxed_in": "r²SCAN", "starting_structure": "a calculated one from the Alexandria database"}, "values": {"filled_shells": {"Ba 5p": {"electrons_per_atom": 5.9, "centre_eV": -9.82, "lower_mark_eV": -10.0, "upper_mark_eV": -8.8}, "La 5d": {"electrons_per_atom": 1.1, "centre_eV": -1.98, "lower_mark_eV": -4.2, "upper_mark_eV": -0.7}, "La 4f": {"electrons_per_atom": 0.2, "centre_eV": -1.15, "lower_mark_eV": -3.4, "upper_mark_eV": -0.2}, "Ga 4s": {"electrons_per_atom": 0.5, "centre_eV": -4.87, "lower_mark_eV": -6.8, "upper_mark_eV": -3.4}, "Ga 4p": {"electrons_per_atom": 0.8, "centre_eV": -2.74, "lower_mark_eV": -5.9, "upper_mark_eV": -1.5}, "O 2p": {"electrons_per_atom": 5.0, "centre_eV": -1.56, "lower_mark_eV": -4.1, "upper_mark_eV": -0.3}}, "shares_within_0.3_eV_of_the_valence_band_top_percent": {"O 2p": 92, "La 4f": 1, "Ba 5d": 1, "La 5d": 1, "Ga 4p": 1, "the rest": 5}, "shares_within_0.3_eV_of_the_conduction_band_bottom_percent": {"Ga 4s": 19, "O 2p": 11, "Ga 4p": 2, "Ba 5d": 1, "La 5d": 1, "La 4f": 1, "the rest": 65}, "shares_of_the_highest_filled_state_percent": {"O 2p": 91, "La 4f": 1, "La 5d": 1, "Ga 4p": 1, "the rest": 6}, "shares_of_the_lowest_empty_state_percent": {"Ga 4s": 19, "O 2p": 9, "Ba 5d": 1, "La 5d": 1, "Ga 4p": 1, "La 4f": 1, "the rest": 69}}, "ground_state": {"method": "r²SCAN", "program": "our DFT code", "energy_above_hull_meV_per_atom": 0, "magnetic_order": "none"}, "notes_on_the_results": {"notes": ["The highest energy at which Ba 5p holds most of the states is −9.55 eV, and the next band begins 3.45 eV above that.", "The rest of the states lies in shells that aren't named, such as most elements' outer s, or in no orbital, as between the atoms. At the conduction-band bottom it is so large that the named shells are a poor description. Most metals' empty p shells aren't projected on, so their neighbours' counts and shares take in part of that weight."]}, "run_times": {"this_property": ["Our DFT code, r²SCAN single point with density of states, 2 runs (24 atoms, 45 k-points, 490-point k-mesh for the density of states): 62 to 74 s each on 16 vCPUs (AMD EPYC).", "Of these, the runs added for the analysis of the shells (methods run: r²SCAN) used 20 vCPU-minutes.", "Of these, the runs added for the analysis of the band edges (methods run: r²SCAN) used 17 vCPU-minutes.", "A calculation may also rest on runs that weren't added for it."]}}